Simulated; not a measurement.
{"formula": "SrCa2La", "space_group": "R-3m", "property": "plasma frequency and Fermi velocity", "method": {"name": "r²SCAN", "program": "The DFT code and BoltzTraP2 26.3.1", "known_error": "In our tests on 28 metals, its plasma frequencies missed the measured ones by 13% in the median and were mostly too high, most of all in the magnets Fe and FeSn, at 1.7 and 2.6 times the measured."}, "notes": ["BoltzTraP2 interpolated the bands from 1250 irreducible k-points. The sums over the Fermi surface are at 300 K, without spin–orbit coupling. The plasma frequency is Drude's, unscreened. All electrons are taken to have one mean free path λ, which isn't calculated. Correlations that make electrons heavier are left out.", "These are the figures of the magnetic order that is given, and can change much with that order.", "The remaining notes are on the crystal's structure and ground state.", "r²SCAN can give a metal moments that are too large, or that the real one lacks, and can choose the wrong order."], "structure": {"cell": {"a": 3.954, "c": 39.797}, "sites": [["Sr", "3a", 0, 0, 0], ["Ca", "6c", 0, 0, 0.247], ["La", "3b", 0, 0, 0.5]], "relaxed_in": "r²SCAN", "starting_structure": "a calculated one from the Alexandria database"}, "values": {"plasma_frequency_eV": 1.58, "rms_fermi_velocity_1e5_m_per_s": 1.97, "resistivity_times_mean_free_path_1e-16_ohm_m2": 43.4, "lowest_plasma_frequency_eV": 1.55, "highest_plasma_frequency_eV": 1.65, "resistivity_times_mean_free_path_along_best_axis_1e-16_ohm_m2": 40.7, "resistivity_times_mean_free_path_along_worst_axis_1e-16_ohm_m2": 44.8}, "ground_state": {"method": "r²SCAN", "program": "dft", "energy_above_hull_meV_per_atom": 65, "magnetic_order": "antiferromagnetic"}, "notes_on_the_results": {"notes": ["The plasma frequency is 1.55 eV in the ab plane and 1.65 along c, with a root mean square of 1.58. On their own k-mesh, these sums have 1.10 states per eV and atom at the Fermi level.", "The resistivity times λ is 44.8 × 10⁻¹⁶ Ω m² in the ab plane and 40.7 along c, with a harmonic mean of 43.4."]}, "run_times": {"this_property": ["r²SCAN single point with band energies, 10 runs (8 atoms, 361 k-points, spin-polarised): from 26 s (bands at 30 k-points) to 7.0 min (bands at 625 k-points) on 16 vCPUs, summing to 18 min.", "BoltzTraP2, band interpolation and Boltzmann transport, 5 runs (8 atoms): from 3 s (26 bands, 30 irreducible k-points) to 16 s (28 bands, 1,250 irreducible k-points) on 4 vCPUs (Intel Xeon), summing to 30 s.", "Together these used 4.7 vCPU-hours."]}}